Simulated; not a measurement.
{"formula": "Mg7Mn", "space_group": "P-6m2", "property": "magnetic ground state among collinear orders", "method": {"name": "r²SCAN", "program": "dft", "known_error": "On metals of V to Ni other than oxides and halides in our tests, it told rightly whether a magnet has a net moment or is an antiferromagnet in 82 of 96, made strong magnets' net moments 14% too large on average, and gave moments to 13 of 22 that have no magnetic order. Its competing phases and elements may have used any of our builds. Put on one zero, their energies agreed within 0.13 meV per atom in nine of ten, but about one magnetic run in fifty ended in another state."}, "notes": ["The moments are spins alone, and a site's is that within a sphere whose radius is about 0.4 of its atom's shortest bond.", "A label such as Mg1 counts that element's sites, in the structure's order.", "Moments that are too large can reverse the polarisation's sign, as they do in iron.", "In our tests r²SCAN made most magnetic metals' net moments too large, a few by over half. A weak moment can be several times too large, and even a large one may not be real."], "caution": "Some of these results are doubtful; see the notes after them.", "structure": {"cell": {"a": 6.276, "c": 5.028}, "sites": [["Mg", "1a", 0, 0, 0], ["Mg", "3j", 0.4959, 0.5041, 0], ["Mg", "3k", 0.8329, 0.1671, 0.5], ["Mn", "1d", "1/3", "2/3", 0.5]], "relaxed_in": "r²SCAN", "starting_structure": "a calculated one from the Alexandria database"}, "values": {"magnetic_order": "ferromagnetic", "kind_of_order_is_decided_in_this_method": true, "net_moment_μB_per_formula_unit": 4.05, "magnetisation_T": 0.28, "site_moments_μB": {"Mg1": 0.03, "Mg2": -0.04, "Mg3": -0.05, "Mn": 4.31}, "spin_polarisation_at_fermi_level_percent": -15, "list_of_orders": [{"order": "parallel spins", "energy_meV_per_magnetic_atom": 0}, {"order": "spins opposed in all of the Mn–Mn pairs at 5.00 Å and none at 6.30 Å", "energy_meV_per_magnetic_atom": 24}, {"order": "spins opposed in half of the Mn–Mn pairs at 5.00 Å and none at 6.30 Å", "energy_meV_per_magnetic_atom": 27}, {"order": "spins opposed in none of the Mn–Mn pairs at 5.00 Å and 2/3 at 6.30 Å", "energy_meV_per_magnetic_atom": 35}]}, "ground_state": {"method": "r²SCAN", "program": "dft", "energy_above_hull_meV_per_atom": 44}, "notes_on_the_results": {"notes": ["By their coarse meshes of k-points, the list's energies can be several meV off.", "The polarisation is averaged over about 0.1 eV, and is negative since it favours the minority spin.", "This is the lowest state found from five collinear starts. The list's distances and energies, per Mn, are from rougher runs with fewer k-points, on the structure relaxed from parallel spins. With the two compared states relaxed and with the full k-points, the best other state lies 27 meV per Mn higher. The list leaves out further states, from +39 up."]}}